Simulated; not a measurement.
{"formula": "Cs2IrCl4F2", "space_group": "C2/m", "property": "effective masses", "method": {"name": "r²SCAN+rVV10 without spin–orbit coupling or phonons, as the bare bands' conductivity masses, averaged over each edge's carriers at 300 K", "program": "The DFT code and BoltzTraP2 26.3.1"}, "notes": ["A carrier's mass is the harmonic mean over directions.", "The distance to the next band is the least at one k-point, among the states within 0.1 eV of the edge.", "The masses are averaged over magnetic domains.", "Spin–orbit coupling on its heavy atoms can change the masses markedly.", "The moments are held in their order, which a real crystal may have lost at 300 K. Another order, even of nearly the same energy, can halve or double a heavy mass.", "Values are capped at 50 mₑ. A heavier mass is only rough, and the interpolation's noise can make it far too light.", "The remaining notes are on the crystal's structure and ground state.", "Without a U, the gap in r²SCAN+rVV10 of a compound with moments on an open d shell can be several times too narrow.", "The magnetic orders were compared without spin–orbit coupling, which is strong on Ir, and can change which is lowest.", "r²SCAN+rVV10 can choose the wrong magnetic order, or give one to a crystal that really has none."], "caution": "Some of these results are doubtful; see the notes after them.", "values": {"electron_mass_mₑ": 20, "electron_masses_by_direction_mₑ": {"at 5° from a": 10, "along b": 24, "at 5° from the normal to the ab plane": "over 50"}, "electron_density_of_states_mass_mₑ": 12, "effective_density_of_conduction_states_at_300_K_per_cm3": 1.1e+21, "distance_to_the_next_conduction_band_of_its_spin_eV": 1.82, "hole_mass_mₑ": 10, "hole_masses_by_direction_mₑ": {"at 16° from a": 6.8, "along b": 14, "at 16° from the normal to the ab plane": 14}, "hole_density_of_states_mass_mₑ": 6.4, "effective_density_of_valence_states_at_300_K_per_cm3": 4e+20, "distance_to_the_next_valence_band_of_its_spin_eV": 0.2}, "structure": {"cell": {"a": 11.697, "b": 6.924, "c": 5.804, "beta": 100.75}, "sites": [["Cs", "4i", 0.3298, 0, 0.6679], ["Ir", "2a", 0, 0, 0], ["Cl", "8j", 0.0893, 0.2382, 0.8124], ["F", "4i", 0.134, 0, 0.2539]], "relaxed_in": "r²SCAN+rVV10", "starting_structure": "a calculated one from the Alexandria database"}, "ground_state": {"method": "r²SCAN+rVV10", "program": "dft", "energy_above_hull_meV_per_atom": 40, "magnetic_order": "antiferromagnetic"}, "notes_on_the_results": {"notes": ["Electrons: 10.3 mₑ at 5° from a, 23.9 along b and 79 at 5° from the normal to the ab plane, with a harmonic mean of 19.8. Their density-of-states mass, with all bands and valleys, is 12.3 mₑ. At the edge's own wavevector, the next band of its spin lies 1.90 eV higher. Among the states within 0.1 eV of the edge, that vertical distance falls to about 1.82 eV.", "The gap of these bands, 0.35 eV, is well under HSE06's, 1.67, so their edges may be other states than the real ones, or have other shapes.", "The magnetic cell is twice as large as the crystal's primitive cell. That folds the bands, so the next band can be the same one, brought from another wavevector."], "on_the_method": {"known_error": "We have no test on magnets or on bands as narrow as its electrons' and holes', whose masses depend strongly on the functional, and whose real carriers often hop as small polarons."}}, "run_times": {"this_property": ["r²SCAN+rVV10 single point with band energies, 5 runs (18 atoms, 96 k-points, spin-polarised): from 24 s (bands at 1 k-point) to 1.9 min (bands at 320 k-points) on 16 vCPUs (Intel Xeon), summing to 6.5 min.", "BoltzTraP2, band interpolation and Boltzmann transport (18 atoms, 8 bands, 209 irreducible k-points): 3 s on 4 vCPUs (AMD EPYC).", "Together these used 1.7 vCPU-hours."]}}